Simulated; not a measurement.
{"series": "dissociative adsorption, as the site changes (reaction: AlCl₃(g) → AlCl₂* + Cl*; crystal: InN; face: (10-10); cover of the other sites: none)", "what_changes": "the site", "about": "These values are gathered from the members' own records, and the series may have further members that aren't given here. A pair of members is compared in the methods that have both. The methods disagree on it if two put it in opposite orders, each by more than any stated margin, and it's otherwise too close to tell if one is within that margin. Signs are counted likewise. A percentage is null where the mean size is within the margin. Agreement between methods doesn't show that they're right.", "quantities": [{"quantity": "the barrier from the lowest earlier minimum on the surface to the saddle, in eV", "methods_and_checks": ["Plane-wave PAW DFT on slabs in the DFT code, with no zero-point terms. A learned potential proposed the structures, r²SCAN+rVV10 converged them, and any other method is a single point on those. This sort of step missed our check against measurements. Against 3 measured activation energies of hydrides' and HCl's sticking on Si(001) and Ge(001), with zero-point terms added and the lowest of our mechanisms for each, r²SCAN+rVV10 was off by 0.33 eV on average (98% of their mean size), and too low in each. On the same structures the error was 0.26 eV (77%) in HSE06-D3(BJ), 0.21 eV (62%) in rev-vdW-DF2, 0.19 eV (57%) in RPBE. An apparent activation energy of sticking is only a rough measure of the saddle's energy from the gas. RPBE has no dispersion term, so can put a state that dispersion binds, as it does a large adsorbed molecule, far too high. The methods' agreement is therefore also counted without it."], "members": [{"member": "at two bonded surface atoms (bare In and bare N)", "note": "Its own record lists a doubt. Its saddle is very loose, or another motion's.", "r²SCAN+rVV10": 0.53, "HSE06-D3(BJ)": 0.61, "rev-vdW-DF2": 0.49, "RPBE": 0.46}, {"member": "at two top atoms that face each other across a trough (bare In and bare N)", "r²SCAN+rVV10": 0.42, "HSE06-D3(BJ)": 0.46, "rev-vdW-DF2": 0.37, "RPBE": 0.45}], "agreement": {"margin": 0.03, "all methods but RPBE": {"on_each_member's_sign": {"agree": 2, "disagree": 0}, "on_each_pair's_order": {"agree": 1, "disagree": 0}}, "all methods": {"on_each_member's_sign": {"agree": 2, "disagree": 0}, "on_each_pair's_order": {"agree": 0, "disagree": 0, "too_close_to_tell": 1}}, "HSE06-D3(BJ) against r²SCAN+rVV10": {"on_each_member's_sign": {"agree": 2, "disagree": 0}, "on_each_pair's_order": {"agree": 1, "disagree": 0}, "mean_difference": 0.06, "mean_absolute_difference_as_percent_of_the_mean_size": 12.6, "mean_absolute_difference_in_changes_between_members_as_percent_of_their_mean_size": 36.4}, "rev-vdW-DF2 against r²SCAN+rVV10": {"on_each_member's_sign": {"agree": 2, "disagree": 0}, "on_each_pair's_order": {"agree": 1, "disagree": 0}, "mean_difference": -0.045, "mean_absolute_difference_as_percent_of_the_mean_size": 9.5, "mean_absolute_difference_in_changes_between_members_as_percent_of_their_mean_size": 9.1}, "RPBE against r²SCAN+rVV10": {"on_each_member's_sign": {"agree": 2, "disagree": 0}, "on_each_pair's_order": {"agree": 0, "disagree": 0, "too_close_to_tell": 1}, "mean_difference": -0.02, "mean_absolute_difference_as_percent_of_the_mean_size": 10.5, "mean_absolute_difference_in_changes_between_members_as_percent_of_their_mean_size": 90.9}}}, {"quantity": "the largest rise on the whole way from the reactants to the products, any desorption included, in eV", "methods_and_checks": ["Plane-wave PAW DFT on slabs in the DFT code, with no zero-point terms. A learned potential proposed the structures, r²SCAN+rVV10 converged them, and any other method is a single point on those. This sort of step missed our check against measurements. Against 3 measured activation energies of hydrides' and HCl's sticking on Si(001) and Ge(001), with zero-point terms added and the lowest of our mechanisms for each, r²SCAN+rVV10 was off by 0.33 eV on average (98% of their mean size), and too low in each. On the same structures the error was 0.26 eV (77%) in HSE06-D3(BJ), 0.21 eV (62%) in rev-vdW-DF2, 0.19 eV (57%) in RPBE. An apparent activation energy of sticking is only a rough measure of the saddle's energy from the gas. RPBE has no dispersion term, so can put a state that dispersion binds, as it does a large adsorbed molecule, far too high. The methods' agreement is therefore also counted without it."], "members": [{"member": "at two bonded surface atoms (bare In and bare N)", "note": "Its own record lists a doubt. Its saddle is very loose, or another motion's.", "r²SCAN+rVV10": 0.53, "HSE06-D3(BJ)": 0.61, "rev-vdW-DF2": 0.49, "RPBE": 0.46}, {"member": "at two top atoms that face each other across a trough (bare In and bare N)", "r²SCAN+rVV10": 0.42, "HSE06-D3(BJ)": 0.46, "rev-vdW-DF2": 0.37, "RPBE": 0.45}], "agreement": {"margin": 0.03, "all methods but RPBE": {"on_each_member's_sign": {"agree": 2, "disagree": 0}, "on_each_pair's_order": {"agree": 1, "disagree": 0}}, "all methods": {"on_each_member's_sign": {"agree": 2, "disagree": 0}, "on_each_pair's_order": {"agree": 0, "disagree": 0, "too_close_to_tell": 1}}, "HSE06-D3(BJ) against r²SCAN+rVV10": {"on_each_member's_sign": {"agree": 2, "disagree": 0}, "on_each_pair's_order": {"agree": 1, "disagree": 0}, "mean_difference": 0.06, "mean_absolute_difference_as_percent_of_the_mean_size": 12.6, "mean_absolute_difference_in_changes_between_members_as_percent_of_their_mean_size": 36.4}, "rev-vdW-DF2 against r²SCAN+rVV10": {"on_each_member's_sign": {"agree": 2, "disagree": 0}, "on_each_pair's_order": {"agree": 1, "disagree": 0}, "mean_difference": -0.045, "mean_absolute_difference_as_percent_of_the_mean_size": 9.5, "mean_absolute_difference_in_changes_between_members_as_percent_of_their_mean_size": 9.1}, "RPBE against r²SCAN+rVV10": {"on_each_member's_sign": {"agree": 2, "disagree": 0}, "on_each_pair's_order": {"agree": 0, "disagree": 0, "too_close_to_tell": 1}, "mean_difference": -0.02, "mean_absolute_difference_as_percent_of_the_mean_size": 10.5, "mean_absolute_difference_in_changes_between_members_as_percent_of_their_mean_size": 90.9}}}, {"quantity": "the saddle's energy from the gas, in eV", "methods_and_checks": ["Plane-wave PAW DFT on slabs in the DFT code, with no zero-point terms. A learned potential proposed the structures, r²SCAN+rVV10 converged them, and any other method is a single point on those. This sort of step missed our check against measurements. Against 3 measured activation energies of hydrides' and HCl's sticking on Si(001) and Ge(001), with zero-point terms added and the lowest of our mechanisms for each, r²SCAN+rVV10 was off by 0.33 eV on average (98% of their mean size), and too low in each. On the same structures the error was 0.26 eV (77%) in HSE06-D3(BJ), 0.21 eV (62%) in rev-vdW-DF2, 0.19 eV (57%) in RPBE. An apparent activation energy of sticking is only a rough measure of the saddle's energy from the gas. RPBE has no dispersion term, so can put a state that dispersion binds, as it does a large adsorbed molecule, far too high. The methods' agreement is therefore also counted without it."], "members": [{"member": "at two bonded surface atoms (bare In and bare N)", "note": "Its own record lists a doubt. Its saddle is very loose, or another motion's.", "r²SCAN+rVV10": -3.29, "HSE06-D3(BJ)": -3.46, "rev-vdW-DF2": -2.87, "RPBE": -1.93}, {"member": "at two top atoms that face each other across a trough (bare In and bare N)", "r²SCAN+rVV10": -3.4, "HSE06-D3(BJ)": -3.61, "rev-vdW-DF2": -2.99, "RPBE": -1.94}], "agreement": {"margin": 0.03, "all methods but RPBE": {"on_each_member's_sign": {"agree": 2, "disagree": 0}, "on_each_pair's_order": {"agree": 1, "disagree": 0}}, "all methods": {"on_each_member's_sign": {"agree": 2, "disagree": 0}, "on_each_pair's_order": {"agree": 0, "disagree": 0, "too_close_to_tell": 1}}, "HSE06-D3(BJ) against r²SCAN+rVV10": {"on_each_member's_sign": {"agree": 2, "disagree": 0}, "on_each_pair's_order": {"agree": 1, "disagree": 0}, "mean_difference": -0.19, "mean_absolute_difference_as_percent_of_the_mean_size": 5.7, "mean_absolute_difference_in_changes_between_members_as_percent_of_their_mean_size": 36.4}, "rev-vdW-DF2 against r²SCAN+rVV10": {"on_each_member's_sign": {"agree": 2, "disagree": 0}, "on_each_pair's_order": {"agree": 1, "disagree": 0}, "mean_difference": 0.415, "mean_absolute_difference_as_percent_of_the_mean_size": 12.4, "mean_absolute_difference_in_changes_between_members_as_percent_of_their_mean_size": 9.1}, "RPBE against r²SCAN+rVV10": {"on_each_member's_sign": {"agree": 2, "disagree": 0}, "on_each_pair's_order": {"agree": 0, "disagree": 0, "too_close_to_tell": 1}, "mean_difference": 1.41, "mean_absolute_difference_as_percent_of_the_mean_size": 42.2, "mean_absolute_difference_in_changes_between_members_as_percent_of_their_mean_size": 90.9}}}, {"quantity": "the adsorption energy, in eV", "methods_and_checks": ["Plane-wave PAW DFT on slabs in the DFT code, with no zero-point terms. A learned potential proposed the structures, r²SCAN+rVV10 converged them, and any other method is a single point on those. This sort of step missed our check against measurements. Against 3 measured activation energies of hydrides' and HCl's sticking on Si(001) and Ge(001), with zero-point terms added and the lowest of our mechanisms for each, r²SCAN+rVV10 was off by 0.33 eV on average (98% of their mean size), and too low in each. On the same structures the error was 0.26 eV (77%) in HSE06-D3(BJ), 0.21 eV (62%) in rev-vdW-DF2, 0.19 eV (57%) in RPBE. An apparent activation energy of sticking is only a rough measure of the saddle's energy from the gas. RPBE has no dispersion term, so can put a state that dispersion binds, as it does a large adsorbed molecule, far too high. The methods' agreement is therefore also counted without it."], "members": [{"member": "at two bonded surface atoms (bare In and bare N)", "note": "Its own record lists a doubt.", "r²SCAN+rVV10": -3.82, "HSE06-D3(BJ)": -4.07, "rev-vdW-DF2": -3.36, "RPBE": -2.39}, {"member": "at two top atoms that face each other across a trough (bare In and bare N)", "r²SCAN+rVV10": -3.82, "HSE06-D3(BJ)": -4.07, "rev-vdW-DF2": -3.36, "RPBE": -2.39}], "agreement": {"margin": 0.03, "all methods but RPBE": {"on_each_member's_sign": {"agree": 2, "disagree": 0}, "on_each_pair's_order": {"agree": 0, "disagree": 0, "too_close_to_tell": 1}}, "all methods": {"on_each_member's_sign": {"agree": 2, "disagree": 0}, "on_each_pair's_order": {"agree": 0, "disagree": 0, "too_close_to_tell": 1}}, "HSE06-D3(BJ) against r²SCAN+rVV10": {"on_each_member's_sign": {"agree": 2, "disagree": 0}, "on_each_pair's_order": {"agree": 0, "disagree": 0, "too_close_to_tell": 1}, "mean_difference": -0.25, "mean_absolute_difference_as_percent_of_the_mean_size": 6.5, "mean_absolute_difference_in_changes_between_members_as_percent_of_their_mean_size": null}, "rev-vdW-DF2 against r²SCAN+rVV10": {"on_each_member's_sign": {"agree": 2, "disagree": 0}, "on_each_pair's_order": {"agree": 0, "disagree": 0, "too_close_to_tell": 1}, "mean_difference": 0.46, "mean_absolute_difference_as_percent_of_the_mean_size": 12.0, "mean_absolute_difference_in_changes_between_members_as_percent_of_their_mean_size": null}, "RPBE against r²SCAN+rVV10": {"on_each_member's_sign": {"agree": 2, "disagree": 0}, "on_each_pair's_order": {"agree": 0, "disagree": 0, "too_close_to_tell": 1}, "mean_difference": 1.43, "mean_absolute_difference_as_percent_of_the_mean_size": 37.4, "mean_absolute_difference_in_changes_between_members_as_percent_of_their_mean_size": null}}}, {"quantity": "the reaction energy, in eV", "methods_and_checks": ["Plane-wave PAW DFT on slabs in the DFT code, with no zero-point terms. A learned potential proposed the structures, r²SCAN+rVV10 converged them, and any other method is a single point on those. This sort of step missed our check against measurements. Against 3 measured activation energies of hydrides' and HCl's sticking on Si(001) and Ge(001), with zero-point terms added and the lowest of our mechanisms for each, r²SCAN+rVV10 was off by 0.33 eV on average (98% of their mean size), and too low in each. On the same structures the error was 0.26 eV (77%) in HSE06-D3(BJ), 0.21 eV (62%) in rev-vdW-DF2, 0.19 eV (57%) in RPBE. An apparent activation energy of sticking is only a rough measure of the saddle's energy from the gas. RPBE has no dispersion term, so can put a state that dispersion binds, as it does a large adsorbed molecule, far too high. The methods' agreement is therefore also counted without it."], "members": [{"member": "at two bonded surface atoms (bare In and bare N)", "note": "Its own record lists a doubt.", "r²SCAN+rVV10": -4.19, "HSE06-D3(BJ)": -4.35, "rev-vdW-DF2": -3.7, "RPBE": -2.71}, {"member": "at two top atoms that face each other across a trough (bare In and bare N)", "r²SCAN+rVV10": -3.99, "HSE06-D3(BJ)": -4.15, "rev-vdW-DF2": -3.52, "RPBE": -2.55}], "agreement": {"margin": 0.03, "all methods but RPBE": {"on_each_member's_sign": {"agree": 2, "disagree": 0}, "on_each_pair's_order": {"agree": 1, "disagree": 0}}, "all methods": {"on_each_member's_sign": {"agree": 2, "disagree": 0}, "on_each_pair's_order": {"agree": 1, "disagree": 0}}, "HSE06-D3(BJ) against r²SCAN+rVV10": {"on_each_member's_sign": {"agree": 2, "disagree": 0}, "on_each_pair's_order": {"agree": 1, "disagree": 0}, "mean_difference": -0.16, "mean_absolute_difference_as_percent_of_the_mean_size": 3.9, "mean_absolute_difference_in_changes_between_members_as_percent_of_their_mean_size": 0.0}, "rev-vdW-DF2 against r²SCAN+rVV10": {"on_each_member's_sign": {"agree": 2, "disagree": 0}, "on_each_pair's_order": {"agree": 1, "disagree": 0}, "mean_difference": 0.48, "mean_absolute_difference_as_percent_of_the_mean_size": 11.7, "mean_absolute_difference_in_changes_between_members_as_percent_of_their_mean_size": 10.0}, "RPBE against r²SCAN+rVV10": {"on_each_member's_sign": {"agree": 2, "disagree": 0}, "on_each_pair's_order": {"agree": 1, "disagree": 0}, "mean_difference": 1.46, "mean_absolute_difference_as_percent_of_the_mean_size": 35.7, "mean_absolute_difference_in_changes_between_members_as_percent_of_their_mean_size": 20.0}}}]}